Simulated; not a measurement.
{"formula": "ZrRhSb", "space_group": "F-43m", "property": "Pockels effect", "method": {"name": "r²SCAN perturbation theory for χ⁽²⁾, the Raman tensors, the Born charges and the vibrations at Γ, in a clamped cell at 0 K and at low optical frequency", "program": "The DFT code, with our own scripts for combining those by Veithen, Gonze and Ghosez's formula", "known_error": "In our tests on three crystals whose gaps in r²SCAN are under 1.5 eV, CdSe's r was 0.9 times the measured one, GaAs's 1.4 times, and CuCl's had the wrong sign."}, "notes": ["r is in Voigt's notation, with x, y and z along a, b and c. Symmetry gives the entries that aren't listed, and all change sign in the inverted crystal.", "Each largest value is over all polarisations of the light and directions of the field. The field's sense, which isn't given, is the one that makes r positive, and its parts' signs follow that.", "A field E changes the refractive index n by −n³rE/2.", "A direction in square brackets is a lattice vector's.", "The values leave out spin–orbit coupling.", "The remaining notes are on the crystal's structure and ground state.", "The gap in r²SCAN is typically 20 to 30% too narrow, by our tests."], "structure": {"cell": {"a": 6.296}, "sites": [["Zr", "4a", 0, 0, 0], ["Rh", "4c", 0.25, 0.25, 0.25], ["Sb", "4b", 0.5, 0.5, 0.5]], "relaxed_in": "r²SCAN", "starting_structure": "a calculated one from the Materials Project"}, "values": {"largest_r_pm_per_V": 0.72, "largest_n3r_pm_per_V": 41.9, "largest_n3r_over_the_permittivity_along_the_field_pm_per_V": 1.94, "of_the_largest_r": {"light_polarised": "along [111]", "field": "along [111]", "electrons_part_pm_per_V": -0.66, "ions_part_pm_per_V": 1.38, "clamped_permittivity_along_the_field": 21.7, "vibrations_that_give_most": [{"frequency_cm-1": 207, "part_pm_per_V": 1.46, "kinetic_energy": "50% on Zr and 50% on Rh"}]}, "r_pm_per_V": {"r41": -0.62}, "electrons_parts_pm_per_V": {"r41": 0.57}, "ions_parts_pm_per_V": {"r41": -1.19}, "refractive_index": 3.883}, "ground_state": {"method": "r²SCAN", "program": "dft", "energy_above_hull_meV_per_atom": 0, "magnetic_order": "none"}, "notes_on_the_results": {"notes": ["The electrons' response keeps r²SCAN's own gap, which is about 1.3 eV on its k-mesh, though a mesh can miss the band edges. The cell is clamped, as above its acoustic resonances, so the part that a piezoelectric strain adds is left out.", "The product n³r is largest for about the same light and field as r.", "The ratio of n³r to the clamped permittivity along the field is largest for about the same light and field as r."]}, "run_times": {"this_property": ["r²SCAN DFPT Raman tensors and χ⁽²⁾ with their ground state (3 atoms, 5×5×5 k-mesh, 7×7×7 k-mesh for the density and further k-points of its own for the field's response): 26 s on 16 vCPUs (AMD EPYC).", "r²SCAN DFPT Γ-point phonons, permittivity and Born charges with their ground state (3 atoms, 6×6×6 k-mesh, further k-points of its own for the field's response): 19 s on 4 vCPUs (AMD EPYC).", "Together these used 8.2 vCPU-minutes."]}}